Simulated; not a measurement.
{"formula": "CaCuO2", "space_group": "P4/mmm", "property": "thermal expansion", "method": {"name": "the quasi-harmonic approximation to first order (Grüneisen's relation), by finite displacements in r²SCAN", "program": "The DFT code for the forces and stresses, with our own scripts for the phonons and their sums", "known_error": "In our test of r²SCAN on 31 insulators without moments, mostly simple and all bonded in three dimensions, the mean coefficient near 300 K was typically 9% from the measured one, and nine in ten were within 20%, while the seven whose axes were compared, all uniaxial, were typically 1 × 10⁻⁶/K off along an axis and 4 at worst, which a crystal that expands more may exceed."}, "notes": ["The phonons are frozen waves at 6 special wavevectors, in supercells of up to 24 atoms, with the crystal pulled and pushed by up to 0.8%.", "The modes and the stiffness are kept as at 0 K, so above 300 K a real crystal's coefficient usually rises further than these do.", "The full quasi-harmonic approximation, which lets the crystal soften as it swells, is no surer than the first order. Here the full approximation takes each frequency as a straight line in the strain. In our test on seven cubic crystals, a fifth to a third of its rise over the first-order value came from that simplification.", "The listed modes are at the volume of 0 K, and their Grüneisen parameters are for pressure from all sides. A single mode's is less sure than a group's, above all at a low frequency.", "Left out are defects, melting and other changes of phase, and any anharmonicity beyond the modes' shift with strain.", "The spins are held in their order of 0 K at every temperature, so the change of volume as that order is lost, as in Invar, is left out too, as is their heat capacity.", "Heat's excitation of an ion's low-lying d or f levels isn't calculated, so where such levels are unequally filled the axes can be far off.", "A mean coefficient is over the directions, and at one temperature unless a range is named. The bulk moduli are Reuss's bound. Those at 0 and 300 K are the static lattice's at those temperatures' volumes, so they have only the softening that comes from swelling. The modes are grouped by frequency, and their Grüneisen parameters are weighted by heat capacity. Those, the thermal pressures and any compliances are at the volume of 0 K with zero-point motion, and the mean coefficient is the thermal pressure over three times the modulus there.", "Wavevectors q are in the reciprocal axes of the conventional cell.", "The remaining notes are on the crystal's structure and ground state.", "A non-collinear magnetic order, of which none was calculated, may be lower.", "r²SCAN can choose the wrong magnetic order, or give one to a crystal that really has none."], "caution": "Some of these results are doubtful; see the notes after them.", "values": {"mean_linear_expansion_at_300_K_1e-6_per_K": 13.6, "expansion_by_axis_at_300_K_1e-6_per_K": {"a": 8.1, "b": 8.1, "c": 25}, "thermal_pressure_by_axis_at_300_K_MPa_per_K": {"a": 4.7, "b": 4.7, "c": 5.3}, "compliances_at_0_K_per_TPa": {"S11 + S12": 2.14, "S13": -0.35, "S33": 5.26}, "mean_linear_expansion_by_temperature_1e-6_per_K": {"100 K": 6.3, "200 K": 11.6, "300 K": 13.6, "400 K": 14.6, "500 K": 15.0, "700 K": 15.5, "1000 K": null, "1300 K": null}, "mean_linear_expansion_from_300_to_1000_K_1e-6_per_K": null, "fully_quasi_harmonic_expansion_at_300_K_1e-6_per_K": 14.8, "mean_gruneisen_parameter_at_300_K": 1.69, "mean_frequency_by_third_of_the_modes_cm-1": {"lowest": 157, "middle": 253, "highest": 458}, "gruneisen_parameter_by_third_of_the_modes": {"lowest": 1.8, "middle": 1.9, "highest": 1.4}, "part_of_mean_expansion_by_third_of_the_modes_1e-6_per_K": {"lowest": 5.4, "middle": 5.3, "highest": 2.9}, "thermal_pressure_at_300_K_MPa_per_K": 5.0, "zero_point_swelling_percent_of_volume": 0.94, "volume_at_300_K_Å3_per_atom": 11.83, "density_at_300_K_g_per_cm3": 4.76, "static_bulk_modulus_GPa": 127, "bulk_modulus_at_0_K_GPa": 123, "bulk_modulus_at_300_K_GPa": 119, "heat_capacity_at_constant_pressure_at_300_K_J_per_K_mol_atoms": 21.4, "specific_heat_at_300_K_J_per_g_K": 0.63, "calculated_wavevectors": [{"at": "q = (1/6, 1/6, 1/6)", "percent_of_zone": 29.6, "modes_as_cm-1_and_gruneisen_parameter": [[94, 2.1], [102, 0.6], [167, 1.4], [192, 3.34], [198, 1.38], [219, 1.65], [235, 1.82], [288, 1.83], [311, 1.54], [409, 1.26], [531, 1.62], [612, 1.26]]}, {"at": "q = (1/2, 1/6, 1/6)", "percent_of_zone": 29.6, "modes_as_cm-1_and_gruneisen_parameter": [[135, 0.5], [165, 2.3], [180, 1.26], [190, 1.6], [218, 3.2], [233, 1.94], [254, 2.81], [275, 0.77], [312, 1.29], [435, 1.13], [482, 1.65], [595, 1.25]]}, {"at": "q = (1/2, 1/2, 1/6)", "percent_of_zone": 7.4, "modes_as_cm-1_and_gruneisen_parameter": [[147, 6.8], [171, -0.27], [185, 3.27], [185, 3.27], [188, 3.13], [207, 1.51], [207, 1.51], [335, 1.05], [335, 1.05], [435, 1.8], [467, 1.08], [577, 1.14]]}, {"at": "q = (1/6, 1/6, 1/2)", "percent_of_zone": 14.8, "modes_as_cm-1_and_gruneisen_parameter": [[109, 0.2], [153, 2.0], [176, 2.13], [184, 1.97], [186, 1.07], [294, 2.05], [306, 2.22], [317, 1.62], [370, 1.24], [373, 1.04], [523, 1.62], [599, 1.29]]}, {"at": "q = (1/2, 1/6, 1/2)", "percent_of_zone": 14.8, "modes_as_cm-1_and_gruneisen_parameter": [[117, -0.4], [173, 2.19], [207, 2.22], [215, 0.7], [232, 2.09], [258, 2.68], [305, 1.44], [320, 1.67], [329, 1.67], [388, 0.89], [472, 1.66], [584, 1.27]]}, {"at": "A", "percent_of_zone": 3.7, "modes_as_cm-1_and_gruneisen_parameter": [[102, 12.0], [158, -0.2], [195, 2.26], [195, 2.26], [275, 2.33], [284, 1.69], [284, 1.69], [302, 1.15], [302, 1.15], [414, 0.94], [427, 1.8], [568, 1.13]]}]}, "measured": ["Measured: bulk modulus 96 GPa."], "structure": {"cell": {"a": 3.837, "c": 3.162}, "sites": [["Ca", "1a", 0, 0, 0], ["Cu", "1d", 0.5, 0.5, 0.5], ["O", "2e", 0, 0.5, 0.5]], "relaxed_in": "r²SCAN", "starting_structure": "a calculated one from the Materials Project"}, "ground_state": {"method": "r²SCAN", "program": "dft", "energy_above_hull_meV_per_atom": 8, "magnetic_order": "antiferromagnetic"}, "notes_on_the_results": {"notes": ["As a check, a set that samples the zone more coarsely (one special wavevector, in a supercell of 16 atoms) gives a mean coefficient of 13.4 × 10⁻⁶/K and a mean Grüneisen parameter of 1.66, both at 300 K. Along an axis the two sets' coefficients differ by up to 1.6 × 10⁻⁶/K. Both sets were chosen from the lattice alone, since none of the learned potentials could guide the choice.", "By 1000 K its length along an axis has changed by over 1.7%, beyond which this first-order theory isn't trusted. At face value, and if the crystal stays solid, its mean coefficients in 10⁻⁶/K are 15.8 at 1000 K, 15.9 at 1300 K and an average of 15.2 from 300 to 1000 K, none of which is counted as a result.", "In the coarser set of wavevectors, the Grüneisen parameters of the groups of modes differ by up to 0.29, and their mean frequencies by up to 7%.", "Modes with a negative Grüneisen parameter cancel under 1% of what the rest adds to the mean coefficient. In the coarser set that share is 0%.", "In DFT the crystal has no imaginary mode at the wavevectors that were calculated for these numbers, at the volume that it has at rest. The electrons are smeared by 0.25 eV, which can hide an instability that comes from states near the Fermi level. But in the learned potential PET-OMat, which relaxes the structure in place of DFT, the crystal has modes that are very soft or change very steeply with strain. If it has a very soft mode after all, so few wavevectors miss what that adds.", "A separate calculation of its harmonic spectrum, by frozen waves, found no imaginary mode at its own wavevectors.", "The remaining notes are on the crystal's structure and ground state.", "Learned potentials relaxed some other structures of this formula and put them higher, and DFT didn't calculate them, so one may still be lower.", "Without a U, the gap in r²SCAN of a compound with moments on an open d shell can be several times too narrow."]}, "run_times": {"this_property": ["The learned potential PET-OMat, relaxation, and quasi-harmonic phonons in supercells (4-atom unit cell): 99 s on 4 vCPUs (AMD EPYC).", "r²SCAN single point, 82 runs (spin-polarised): from 10 s (8 atoms, 294 k-points) to 75 s (24 atoms, 120 k-points) on 16 vCPUs, summing to 50 min.", "Together these used 13 vCPU-hours."]}}